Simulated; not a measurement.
{"property": "core-level binding energies and their shifts (XPS)", "surface": "bare Ru(0001)", "species": "tBuNH2 (tert-butylamine), adsorbed whole. Its N is bonded to 1 Ru of the surface.", "structure_from": "r²SCAN+rVV10 in our DFT code relaxed it, after a search with a learned potential. It's the lowest structure found in which the adsorbate stays whole, and its reactions, which may lead lower, weren't searched for. In that functional it lies at -1.64 eV from the clean slab and the free adsorbate.", "series": ["Core levels after adsorption of ammonia and the primary amines, RNH2, on bare Ru(0001), changing the group R", "Core levels after adsorption of tBuNH2 on the close-packed faces of bare metals, changing the metal", "Core levels after adsorption of tBuNH2 on the metals, nitrides and oxides that meet in selective deposition, changing the surface", "Core levels after adsorption of tBuNH2 on Ru(0001), changing how the surface is ended"], "slab": "The slab was cut from the bulk crystal, with 4 atomic layers. The lowest 2 are held at the bulk's places. Here its cell has 64 Ru, 4 C, N and 11 H in all, on 1.01 nm², which makes 0.99 of the added species per nm².", "definition": "A binding energy is the energy that takes one electron out of that atom's core shell, with the other electrons relaxed and the nuclei held, as in the main line of an X-ray photoelectron spectrum (XPS). It counts from the Fermi level. For a shift from a gas, the clean face's work function is added. A shift is this line less the other, so that a positive one is a higher binding energy. Its initial-state part is the change in the depth of the shell's Kohn–Sham level without a hole, and its final-state part is the rest, which is negative where the hole is better screened. Satellites, multiplets and vibrations are left out.", "method": "Plane-wave PAW DFT in VASP 6.6.1, in r²SCAN, RPBE and PBEsol, all on that one structure, with a cutoff of 450 eV, real-space projectors, Gaussian smearing of 0.15 eV, a shifted 3×3 mesh, and the Coulomb kernel cut off across the vacuum. The PAW files are Ru, C, N_GW and H. Each energy is the difference of two self-consistent total energies, with and without the hole (ΔSCF). The hole is spherical and has no spin, and the rest of the core is frozen. The runs have no spin. The electron goes to the Fermi level. Our own classical correction, for a charge and its mirror image with the calculated dipole, takes out the repulsion of the hole's periodic images. Charges are Bader's, from critic2, and count the hole's own. They're only a rough guide to a shift, since a hole makes its atom's basin swell, and the border between two atoms of one element moves easily. So a species' gain of Bader electrons overstates what the hole draws from the slab, most of all where its atom is bonded to the surface. A bond here is a distance within about 0.4 Å of the sum of two covalent radii.", "scale": "The calculation gives only differences, so each functional is made to match one measured line of each element, which no shift depends on: N 1s at 405.52 eV in NH3 gas (as given by Jana and Herbert, 2023); C 1s at 290.84 eV in CH4 gas (as given by Wang and Chong, 2025); Ru 3d5/2 at 280 eV from the Fermi level in ruthenium (as given by the X-Ray Data Booklet).", "known_errors": "Our lab check was on faces of metals, clean and with atoms or small molecules. r²SCAN missed 19 measured shifts of the substrate's own top atoms by 0.07 eV on average, or 20% of their mean size (RPBE by 0.06 eV and PBEsol by 0.06 eV), and by 0.1 at most, and had the right sign in 15 of the 15 of 0.2 eV or more. It missed 34 binding energies by 0.20 eV on average, or 0.05% (RPBE by 0.26 eV and PBEsol by 0.27 eV), and by 0.7 at most. In a change of those from one species or surface to another it missed by 0.29 eV, or 23% of the changes' mean size. That met our own marks. It had no case like this one, with such a species on this sort of substrate, so these values' errors may be larger. On the molecules by which we chose the PAW files, r²SCAN's shifts differed on average from those of all-electron PySCF, whose whole core relaxes, by 0.04 eV for N (1%; 8 molecules; 0.02 eV in the final-state part alone), 0.05 eV for C (1%; 10 molecules; 0.03 eV in the final-state part alone) and 0.34 eV for Ru (5%; 3 molecules; 0.07 eV in the final-state part alone). In tests on Al, Cu or Ru, a line moved by 0.02 eV on average and 0.07 at most with the holes twice as far apart, at the same coverage (6 holes, in PBEsol); by 0.01 eV on average and 0.02 at most with a finer k-mesh (6 holes, in PBEsol); by 0.04 eV on average and 0.14 at most with a cutoff of 600 eV and exact projectors (6 holes, in r²SCAN). At the top of a tall species the holes' distance moved one by 0.11 eV. No thicker slab of a metal was tested. No shift of a surface species from a free molecule was checked against measurements, and such a one also has the error of the face's vacuum level. The lines are for this coverage, and include the field of the species in the other cells. In three PBEsol tests outside metals, a quarter of the coverage moved a line by 0.14 to 0.37 eV, or 14 to 27% of the species' change to the vacuum level. A line also depends on its structure: bonds 0.02 Å shorter moved one molecule's Hf 4f by 0.22 eV.", "substrate": {"about": "Its own lines are of a hole in a supercell of 96 atoms of the bulk crystal, at the slab's calculated lattice. The scales' crystals have lattices of their own, so even a pure metal's line can differ a little from the one that sets its scale.", "binding_energy_eV": {"Ru 3d5/2": {"r²SCAN": 279.99, "RPBE": 280.0, "PBEsol": 279.99}}, "clean_face's_work_function_eV": {"r²SCAN": 5.05, "RPBE": 4.87, "PBEsol": 5.17}, "work_function_with_the_species_in_r²SCAN_eV": 3.72}, "lines": [{"line": "N 1s", "atom": "N1", "which_is": "N in tBuNH2, bonded to 2 H and C, and to Ru of the surface", "atoms_like_it_with_itself": 1, "bond_lengths_ang": {"H": [1.02, 1.02], "C": [1.5], "surface Ru": [2.22]}, "height_over_the_clean_face's_outermost_heavy_atom_ang": 2.3, "binding_energy_eV": {"r²SCAN": 399.53, "RPBE": 399.55, "PBEsol": 399.52}, "shifts": [{"from": "free tBuNH2's N bonded to 2 H and C", "eV": {"r²SCAN": 0.05, "RPBE": -0.08, "PBEsol": 0.11}, "initial-state_part_in_r²SCAN_eV": 3.11, "final-state_part_in_r²SCAN_eV": -3.06}], "in_r²SCAN": {"bader_charge_without_and_with_the_hole_e": [-1.17, -1.27], "species'_gain_of_bader_electrons_with_the_hole": 0.49, "correction_for_the_hole's_images_already_included_eV": -0.03}}, {"line": "C 1s", "atom": "C2", "which_is": "C in tBuNH2, bonded to N and 3 C", "atoms_like_it_with_itself": 1, "bond_lengths_ang": {"N": [1.5], "C": [1.52, 1.52, 1.53]}, "height_over_the_clean_face's_outermost_heavy_atom_ang": 3.3, "binding_energy_eV": {"r²SCAN": 286.4, "RPBE": 286.38, "PBEsol": 286.37}, "shifts": [{"from": "free tBuNH2's C bonded to N and 3 C", "eV": {"r²SCAN": -0.03, "RPBE": -0.19, "PBEsol": -0.06}, "initial-state_part_in_r²SCAN_eV": 2.03, "final-state_part_in_r²SCAN_eV": -2.06}], "in_r²SCAN": {"bader_charge_without_and_with_the_hole_e": [0.35, -0.73], "species'_gain_of_bader_electrons_with_the_hole": 0.41, "correction_for_the_hole's_images_already_included_eV": -0.11}}, {"line": "C 1s", "atom": "C3", "which_is": "C in tBuNH2, bonded to 3 H and C", "atoms_like_it_with_itself": 3, "bond_lengths_ang": {"H": [1.09, 1.09, 1.1], "C": [1.52]}, "height_over_the_clean_face's_outermost_heavy_atom_ang": 3.2, "binding_energy_eV": {"r²SCAN": 284.64, "RPBE": 284.64, "PBEsol": 284.52}, "shifts": [{"from": "free tBuNH2's C bonded to 3 H and C", "eV": {"r²SCAN": -0.66, "RPBE": -0.82, "PBEsol": -0.69}, "initial-state_part_in_r²SCAN_eV": 1.75, "final-state_part_in_r²SCAN_eV": -2.41}], "in_r²SCAN": {"bader_charge_without_and_with_the_hole_e": [0.04, -1.1], "species'_gain_of_bader_electrons_with_the_hole": 0.39, "range_of_the_like_atoms'_initial-state_shifts_from_this_one_eV": [0.0, 0.09], "correction_for_the_hole's_images_already_included_eV": -0.08}}, {"line": "Ru 3d5/2", "atom": "Ru4", "which_is": "surface Ru bonded to 9 Ru, and to N of the species", "atoms_like_it_with_itself": 1, "bond_lengths_ang": {"Ru": "2.62 to 2.74", "species N": [2.22]}, "height_over_the_clean_face's_outermost_heavy_atom_ang": 0.1, "binding_energy_eV": {"r²SCAN": 279.82, "RPBE": 279.82, "PBEsol": 279.84}, "shifts": [{"from": "the substrate's own line", "eV": {"r²SCAN": -0.18, "RPBE": -0.18, "PBEsol": -0.15}, "initial-state_part_in_r²SCAN_eV": -0.15, "final-state_part_in_r²SCAN_eV": -0.03}], "in_r²SCAN": {"bader_charge_without_and_with_the_hole_e": [0.1, -0.18], "correction_for_the_hole's_images_already_included_eV": 0.0}}], "agreement_of_the_functionals": {"shifts_whose_sign_they_agree_on": 2, "shifts_whose_sign_they_disagree_on": 0, "other_shifts_within_0.1_eV_of_zero_in_one_or_more": 2, "their_mean_span": "0.13 eV, or 58% of the shifts' mean size"}, "clean_face's_top_atoms'_binding_energies_in_r²SCAN_eV": ["Ru bonded to 9 Ru, 0.0 Å deep: 279.65", "Ru bonded to 12 Ru, 2.0 Å deep: 280.16"], "structure": {"about": "In Å, with z along the outward normal. The atoms with lines are numbered, and the rest of the species and the slab's nearest atoms follow.", "cell_ang": [[10.788, 0.0, 0.0], [-5.394, 9.343, 0.0], [0.0, 0.0, 22.0]], "atoms": ["N1 0.00 0.00 0.00", "C2 -0.01 1.06 1.06", "C3 1.23 1.92 0.92", "Ru4 -0.01 0.18 -2.21", "C 0.00 0.35 2.42", "C -1.27 1.89 0.92", "H 2.15 1.32 0.89", "H 1.19 2.53 0.00", "H 1.30 2.63 1.75", "H -0.01 1.07 3.23", "H -0.88 -0.30 2.53", "H 0.90 -0.27 2.52", "H -1.24 2.50 0.00", "H -1.35 2.60 1.75", "H -2.17 1.28 0.89", "H 0.82 -0.59 0.15", "H -0.80 -0.61 0.15", "Ru 1.36 2.53 -2.28", "Ru -1.37 2.52 -2.28", "Ru -1.35 0.95 -4.33", "Ru 1.34 0.95 -4.33", "Ru 0.00 -1.38 -4.33", "Ru 1.35 -2.19 -2.29", "Ru 2.72 0.17 -2.29", "Ru -2.73 0.16 -2.29", "Ru -1.37 -2.19 -2.29", "Ru -5.40 -4.49 -2.28", "Ru 2.69 -4.49 -2.28", "Ru -2.70 -4.49 -2.28"]}, "run_times": ["the ground state of a slab in VASP, in PBEsol and then RPBE and then r²SCAN (80 atoms): 2,055 s on 16 vCPUs (AMD EPYC).", "a core hole of a slab in VASP, in PBEsol and then RPBE and then r²SCAN, 4 runs (80 atoms): 1,517 to 2,266 s each on 16 vCPUs (AMD EPYC, Intel Xeon)."]}